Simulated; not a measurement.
{"property": "core-level binding energies and their shifts (XPS)", "molecule": "iPrCpH", "molecule_name": "1-isopropylcyclopentadiene", "structure_from": "One conformer of a single free molecule, which r²SCAN+rVV10 in our DFT code relaxed from the learned potential OrbMol's. Some such vapours are largely dimers, and some of these compounds may never have been made.", "series": ["Core levels of the cyclopentadienes, as free molecules, changing the alkyl groups"], "definition": "A binding energy is the energy that takes one electron out of that atom's core shell, with the other electrons relaxed and the nuclei held, as in the main line of an X-ray photoelectron spectrum (XPS). It counts from the vacuum level. A shift is this line less the other, so that a positive one is a higher binding energy. Its initial-state part is the change in the depth of the shell's Kohn–Sham level without a hole, and its final-state part is the rest, which is negative where the hole is better screened. Satellites, multiplets and vibrations are left out.", "method": "Plane-wave PAW DFT in VASP 6.6.1, in r²SCAN, HSE06, RPBE and PBEsol, all on that one structure, with a cutoff of 450 eV, real-space projectors, Gaussian smearing of 0.05 eV and a cube 17 Å wide, with the Coulomb kernel cut off. The PAW files are C and H. Each energy is the difference of two self-consistent total energies, with and without the hole (ΔSCF). The hole is spherical and has no spin, and the rest of the core is frozen. The runs have no spin. The electron leaves the molecule. With a hole the bands' fillings are held, with few or no empty bands, so VASP's warnings of too few bands and of their order are expected. The energy is minimised until a step gains under 3 meV, or for at most 40 steps (twice, if those still gain over 30), in PBEsol from the ground state's orbitals, and then in each other functional from the last one's. That aims at the state which grows out of the ground state, though where the hole pulls an empty level down, electrons can drift into it. Charges are Bader's, from critic2, and count the hole's own. They're only a rough guide to a shift, since a hole makes its atom's basin swell, and the border between two atoms of one element moves easily.", "scale": "The calculation gives only differences, so each functional is made to match one measured line of each element, which no shift depends on: C 1s at 290.84 eV in CH4 gas (as given by Wang and Chong, 2025).", "known_errors": "Our lab check was on free molecules. r²SCAN missed 90 measured shifts between two gases or two atoms of one by 0.14 eV on average, or 7% of their mean size (HSE06 by 0.16 eV, RPBE by 0.21 eV and PBEsol by 0.17 eV), and by 0.8 at most, and had the right sign in 86 of the 86 of 0.2 eV or more. That met our own marks. On the molecules by which we chose the PAW files, r²SCAN's shifts differed on average from those of all-electron PySCF, whose whole core relaxes, by 0.05 eV for C (1%; 10 molecules; 0.03 eV in the final-state part alone). A line also depends on its structure: bonds 0.02 Å shorter moved one molecule's Hf 4f by 0.22 eV.", "lines": [{"line": "C 1s", "atom": "C1", "which_is": "C bonded to 3 H and C", "atoms_like_it_with_itself": 2, "bond_lengths_ang": {"H": [1.09, 1.09, 1.09], "C": [1.52]}, "binding_energy_eV": {"r²SCAN": 290.34, "HSE06": 290.35, "RPBE": 290.29, "PBEsol": 290.37}, "shifts": [{"from": "free CH4's C bonded to 4 H", "eV": {"r²SCAN": -0.5, "HSE06": -0.49, "RPBE": -0.55, "PBEsol": -0.47}, "initial-state_part_in_r²SCAN_eV": 0.21, "final-state_part_in_r²SCAN_eV": -0.71}], "in_r²SCAN": {"bader_charge_without_and_with_the_hole_e": [0.05, -1.1], "range_of_the_like_atoms'_initial-state_shifts_from_this_one_eV": [0.0, 0.1]}}, {"line": "C 1s", "atom": "C2", "which_is": "C bonded to H and 3 C", "atoms_like_it_with_itself": 1, "bond_lengths_ang": {"H": [1.1], "C": [1.5, 1.52, 1.53]}, "binding_energy_eV": {"r²SCAN": 290.68, "HSE06": 290.72, "RPBE": 290.62, "PBEsol": 290.77}, "shifts": [{"from": "free CH4's C bonded to 4 H", "eV": {"r²SCAN": -0.16, "HSE06": -0.12, "RPBE": -0.22, "PBEsol": -0.07}, "initial-state_part_in_r²SCAN_eV": 0.91, "final-state_part_in_r²SCAN_eV": -1.07}], "in_r²SCAN": {"bader_charge_without_and_with_the_hole_e": [0.09, -1.07]}}, {"line": "C 1s", "atom": "C3", "which_is": "C bonded to 3 C", "atoms_like_it_with_itself": 1, "bond_lengths_ang": {"C": [1.35, 1.5, 1.5]}, "binding_energy_eV": {"r²SCAN": 289.8, "HSE06": 289.89, "RPBE": 289.74, "PBEsol": 289.97}, "shifts": [{"from": "free CH4's C bonded to 4 H", "eV": {"r²SCAN": -1.04, "HSE06": -0.95, "RPBE": -1.1, "PBEsol": -0.87}, "initial-state_part_in_r²SCAN_eV": 0.57, "final-state_part_in_r²SCAN_eV": -1.61}], "in_r²SCAN": {"bader_charge_without_and_with_the_hole_e": [-0.12, -1.17]}}, {"line": "C 1s", "atom": "C4", "which_is": "C bonded to H and 2 C", "atoms_like_it_with_itself": 1, "bond_lengths_ang": {"H": [1.08], "C": [1.35, 1.46]}, "binding_energy_eV": {"r²SCAN": 289.78, "HSE06": 289.84, "RPBE": 289.71, "PBEsol": 289.88}, "shifts": [{"from": "free CH4's C bonded to 4 H", "eV": {"r²SCAN": -1.06, "HSE06": -1.0, "RPBE": -1.13, "PBEsol": -0.96}, "initial-state_part_in_r²SCAN_eV": 0.3, "final-state_part_in_r²SCAN_eV": -1.36}], "in_r²SCAN": {"bader_charge_without_and_with_the_hole_e": [0.01, -1.23]}}, {"line": "C 1s", "atom": "C5", "which_is": "C bonded to H and 2 C", "atoms_like_it_with_itself": 1, "bond_lengths_ang": {"H": [1.08], "C": [1.35, 1.46]}, "binding_energy_eV": {"r²SCAN": 290.04, "HSE06": 290.11, "RPBE": 289.97, "PBEsol": 290.13}, "shifts": [{"from": "free CH4's C bonded to 4 H", "eV": {"r²SCAN": -0.8, "HSE06": -0.73, "RPBE": -0.87, "PBEsol": -0.71}, "initial-state_part_in_r²SCAN_eV": 0.4, "final-state_part_in_r²SCAN_eV": -1.2}], "in_r²SCAN": {"bader_charge_without_and_with_the_hole_e": [-0.05, -1.2]}}, {"line": "C 1s", "atom": "C6", "which_is": "C bonded to H and 2 C", "atoms_like_it_with_itself": 1, "bond_lengths_ang": {"H": [1.08], "C": [1.35, 1.5]}, "binding_energy_eV": {"r²SCAN": 289.63, "HSE06": 289.7, "RPBE": 289.58, "PBEsol": 289.77}, "shifts": [{"from": "free CH4's C bonded to 4 H", "eV": {"r²SCAN": -1.21, "HSE06": -1.14, "RPBE": -1.26, "PBEsol": -1.07}, "initial-state_part_in_r²SCAN_eV": 0.35, "final-state_part_in_r²SCAN_eV": -1.56}], "in_r²SCAN": {"bader_charge_without_and_with_the_hole_e": [-0.04, -1.2]}}, {"line": "C 1s", "atom": "C7", "which_is": "C bonded to 2 H and 2 C", "atoms_like_it_with_itself": 1, "bond_lengths_ang": {"H": [1.1, 1.1], "C": [1.5, 1.5]}, "binding_energy_eV": {"r²SCAN": 290.61, "HSE06": 290.65, "RPBE": 290.56, "PBEsol": 290.68}, "shifts": [{"from": "free CH4's C bonded to 4 H", "eV": {"r²SCAN": -0.23, "HSE06": -0.19, "RPBE": -0.28, "PBEsol": -0.16}, "initial-state_part_in_r²SCAN_eV": 0.67, "final-state_part_in_r²SCAN_eV": -0.9}], "in_r²SCAN": {"bader_charge_without_and_with_the_hole_e": [-0.06, -1.15]}}], "agreement_of_the_functionals": {"shifts_whose_sign_they_agree_on": 6, "shifts_whose_sign_they_disagree_on": 0, "other_shifts_within_0.1_eV_of_zero_in_one_or_more": 1, "their_mean_span": "0.16 eV, or 22% of the shifts' mean size"}, "structure": {"about": "In Å. The atoms with lines are numbered.", "atoms": ["C1 0.00 0.00 0.00", "C2 -0.75 -1.26 0.42", "C3 -2.24 -1.11 0.27", "C4 -2.94 -0.07 -0.21", "C5 -4.37 -0.37 -0.15", "C6 -4.55 -1.59 0.38", "C7 -3.21 -2.18 0.69", "C -0.23 -2.48 -0.35", "H 1.07 -0.13 0.16", "H -0.33 0.87 0.57", "H -0.16 0.21 -1.06", "H -0.54 -1.43 1.49", "H -0.70 -3.40 -0.01", "H 0.85 -2.58 -0.21", "H -0.43 -2.36 -1.42", "H -2.53 0.86 -0.59", "H -5.15 0.31 -0.48", "H -5.49 -2.09 0.55", "H -3.05 -3.12 0.14", "H -3.10 -2.44 1.75"]}, "run_times": ["the ground state of a molecule in VASP, in PBEsol and then RPBE and then r²SCAN and then HSE06 (20 atoms): 235 s on 16 vCPUs (Intel Xeon).", "a core hole of a molecule in VASP, in PBEsol and then RPBE and then r²SCAN and then HSE06, 7 runs (20 atoms): 146 to 278 s each on 16 vCPUs (AMD EPYC, Intel Xeon)."]}